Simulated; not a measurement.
{"formula": "NiSi2", "space_group": "Fm-3m", "property": "Raman spectrum", "method": {"name": "harmonic modes at Γ, from force constants by perturbation theory in r²SCAN", "program": "The DFT code, with our own scripts for the modes and their symmetries", "known_error": "In our tests on 8 metals, half of 23 measured Raman lines were met within 2.1%, but three were 13 to 15% off."}, "notes": ["The lines' areas aren't calculated.", "The k-points can move a metal's low modes far: in our tests a denser mesh raised one by half in one metal, and made a large imaginary one real in another."], "caution": "Some of these results are doubtful; see the notes after them.", "values": {"lines_allowed_by_symmetry": 1, "strongest_line_cm-1": 329, "strongest_line_percent_of_area": null, "strongest_line_efficiency_1e-9_per_cm_per_sr": null, "total_efficiency_1e-9_per_cm_per_sr": null, "lines": [{"frequency_cm-1": 329, "symmetry": "T2g", "kinetic_energy_and_motion": "Si 100%"}], "optical_modes_by_where_symmetry_allows_them": {"Raman": "T2g", "infrared": "T1u"}}, "structure": {"cell": {"a": 5.384}, "sites": [["Ni", "4a", 0, 0, 0], ["Si", "8c", 0.25, 0.25, 0.25]], "relaxed_in": "r²SCAN", "starting_structure": "a measured one from the Crystallography Open Database"}, "ground_state": {"method": "r²SCAN", "program": "dft", "energy_above_hull_meV_per_atom": 0, "magnetic_order": "none"}, "notes_on_the_results": {"notes": ["In r²SCAN the crystal has no gap, so any laser would be in resonance.", "A separate calculation of its harmonic spectrum, by frozen waves, found no imaginary mode at its own wavevectors."]}, "run_times": {"this_property": ["r²SCAN DFPT Γ-point phonons with their ground state (3 atoms, 17×17×17 k-mesh): 43 s on 16 vCPUs (Intel Xeon)."]}}